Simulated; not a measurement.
{"formula": "RbCuRuF6", "space_group": "C2/c", "property": "Bader charges", "method": {"name": "r²SCAN, with Bader's analysis of the density", "program": "our DFT code", "known_error": "In our tests on over 100 crystals, our DFT code's and VASP's mean charges of an element differed by 0.01 e in the median, and by about 0.3 e at most, in perchlorates, where our DFT code's match a calculation with all the electrons."}, "notes": ["Sites are numbered by element in the order of the structure's list, and are given only where an element's atoms differ by 0.05 e or more.", "A Bader charge is not an oxidation state: in a salt it's usually smaller, and in an alloy it also counts how the atoms share the space.", "Our own script averages the atoms' charges, and gives any maximum of the density on a bond between two like atoms of a non-metal or metalloid to those atoms.", "The remaining notes are on the crystal's structure and ground state.", "r²SCAN can choose the wrong magnetic order, or give one to a crystal that really has none."], "caution": "The crystal's structure or ground state is in some doubt; see the notes after the results.", "structure": {"cell": {"a": 10.068, "b": 10.604, "c": 7.036, "beta": 131.76}, "sites": [["Rb", "4e", 0, 0.3501, 0.25], ["Cu", "4a", 0, 0, 0], ["Ru", "4c", 0.25, 0.25, 0], ["F", "4e", 0, 0.0664, 0.25], ["F", "4e", 0, 0.6763, 0.25], ["F", "8f", 0.2028, 0.1105, 0.133], ["F", "8f", 0.2096, 0.1475, 0.7339]], "relaxed_in": "r²SCAN", "starting_structure": "a calculated one from the Alexandria database"}, "values": {"mean_charges_e": {"Rb": 0.94, "Cu": 1.38, "Ru": 1.85, "F": -0.69}, "charges_of_unlike_sites_e": {"F1": -0.72, "F2": -0.67, "F3": -0.68, "F4": -0.71}, "mean_basin_volumes_Å3": {"Rb": 29.6, "Cu": 9.1, "Ru": 12.3, "F": 14.6}}, "ground_state": {"method": "r²SCAN", "program": "our DFT code", "energy_above_hull_meV_per_atom": 41, "magnetic_order": "antiferromagnetic"}, "notes_on_the_results": {"notes": ["The remaining notes are on the crystal's structure and ground state.", "The crystal's relaxation began in space group Imma with 18 atoms in the primitive cell, and didn't keep that symmetry.", "Without a U, the gap in r²SCAN of a compound with moments on an open d shell can be several times too narrow.", "The ground state leaves out spin–orbit coupling, which is strong on Ru, and can change or remove the moments, and with them the order and any gap."]}, "run_times": {"this_property": ["Our DFT code, r²SCAN single point with Bader charges (18 atoms, 150 k-points, spin-polarised): 89 s on 16 vCPUs (Intel Xeon)."]}}